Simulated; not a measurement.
{"formula": "SrTeO4", "space_group": "C2/c", "property": "spin–orbit splittings at the band edges", "method": {"name": "r²SCAN with spin–orbit coupling", "program": "dft", "known_error": "In our tests on 11 semiconductors with no atom heavier than tellurium, r²SCAN's split-off energies were typically 5% under the measured ones (in Carrier and Wei, arXiv:cond-mat/0403409), while its gaps are usually too narrow, and its spin splittings have had only one test against measurement (Sakano et al., arXiv:1205.3005)."}, "notes": ["The bands, and so the gap, were made self-consistent with spin–orbit coupling, with no atom moved.", "The crystal has an inversion, which with time reversal keeps every level twofold, so no band's spins are split.", "Coordinates of k are in the reciprocal axes of the conventional cell.", "The remaining notes are on the crystal's structure and ground state.", "The gap in r²SCAN is typically 20 to 30% too narrow, by our tests."], "values": {"r²SCAN_gap_without_the_coupling_eV": 2.29, "r²SCAN_gap_with_the_coupling_eV": 2.29, "valence_top_at": "near k = (0, 1, 0.17)", "conduction_bottom_at": "Γ", "valence_spin_splitting_meV": 0, "valence_spin_splitting_coefficient_α_eV_Å": 0, "conduction_spin_splitting_meV": 0, "conduction_spin_splitting_coefficient_α_eV_Å": 0}, "structure": {"cell": {"a": 7.354, "b": 11.377, "c": 4.992, "beta": 124.59}, "sites": [["Sr", "4e", 0, 0.1489, 0.25], ["Te", "4e", 0, 0.587, 0.25], ["O", "8f", 0.1561, 0.3039, 0.6868], ["O", "8f", 0.1932, 0.4603, 0.2066]], "relaxed_in": "r²SCAN", "starting_structure": "a calculated one from the Alexandria database"}, "ground_state": {"method": "r²SCAN", "program": "dft", "energy_above_hull_meV_per_atom": 80, "magnetic_order": "none"}, "notes_on_the_results": {"notes": ["Without the coupling, neither edge is a threefold level that lies clear of the other bands, so no split-off energy is given.", "The remaining notes are on the crystal's structure and ground state.", "The crystal lies 80 meV per atom above another structure of this formula, a measured one (COD 2020520) in space group Pbcn."]}, "run_times": {"this_property": ["r²SCAN+SOC single point with band energies (12 atoms, 48 k-points, with a search for the band edges over many further k-points): 9 s on 16 vCPUs (AMD EPYC)."]}}